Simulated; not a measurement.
{"formula": "Ta3Rh3Pd2", "space_group": "Pmmm", "property": "orbital make-up of the electronic states", "method": {"name": "r²SCAN, with Löwdin's projections of the states", "program": "our DFT code", "known_error": "In our tests on 61 crystals, our DFT code and VASP agreed within 0.05 eV on a centre and 1 point on a share nine times in ten, but another choice of orbitals often changes a share by 10 to 60% of itself, and typically moves a centre by 0.1 eV, or by 0.3 for an early metal's d and 0.7 for a metal's p."}, "notes": ["Our DFT code projects the states on free atoms' orbitals, made orthogonal by Löwdin's method, and our own script averages over energy, so counts and shares are approximate.", "A shell's centre is the mean energy of the middle 80% of its filled states, over all its element's atoms, and its marks are the means around their 10% and 90% points. Its count includes its share of the bonds, so a formally empty shell has one too.", "Energies are from the Fermi level, and states are counted down to −12 eV, or −17 for Ta 5d. A shell may have gaps between its marks, so its centre is a mean and needn't be a level. Weight in a distant band can pull a mark far out, and the centre too.", "Densities of states are of both spins, and are converged to about 5%, except beside narrow peaks and in dips. Those at the Fermi level are averaged over about 0.1 eV, so beside a steep edge they take in its tail.", "The rest of the states lies in shells that aren't named, such as most elements' outer s, or in no orbital, as between the atoms. Most metals' empty p shells aren't projected on, so their neighbours' counts and shares take in part of that weight.", "These states are calculated without spin–orbit coupling, which would split Ta 5d."], "values": {"filled_shells": {"Ta 5d": {"electrons_per_atom": 3.8, "centre_eV": -2.9, "lower_mark_eV": -5.6, "upper_mark_eV": -0.4}, "Rh 4d": {"electrons_per_atom": 8.3, "centre_eV": -3.11, "lower_mark_eV": -5.4, "upper_mark_eV": -1.2}, "Pd 4d": {"electrons_per_atom": 9.1, "centre_eV": -4.12, "lower_mark_eV": -5.6, "upper_mark_eV": -2.0}}, "states_at_the_fermi_level_per_eV_per_atom": 0.73, "mean_states_per_eV_per_atom_in_ranges_from_the_fermi_level": {"−1.5 to 0 eV": 0.72, "−0.3 to 0 eV": 0.75, "0 to 0.3 eV": 0.69, "0 to 1.5 eV": 0.74}, "shares_at_the_fermi_level_percent": {"Ta 5d": 45, "Rh 4d": 34, "Pd 4d": 12, "the rest": 10}, "states_at_the_fermi_level_per_eV_per_atom_of_its_element": {"Ta 5d": 0.87, "Rh 4d": 0.66, "Pd 4d": 0.34}}, "structure": {"cell": {"a": 3.94, "b": 3.945, "c": 7.864}, "sites": [["Ta", "1a", 0, 0, 0], ["Ta", "2r", 0, 0.5, 0.2654], ["Rh", "1c", 0, 0, 0.5], ["Rh", "1f", 0.5, 0.5, 0], ["Rh", "1h", 0.5, 0.5, 0.5], ["Pd", "2s", 0.5, 0, 0.2534]], "relaxed_in": "r²SCAN", "starting_structure": "a calculated one from the Alexandria database"}, "ground_state": {"method": "r²SCAN", "program": "our DFT code", "energy_above_hull_meV_per_atom": 87, "magnetic_order": "none"}, "notes_on_the_results": {"notes": ["Within 1.5 eV of the Fermi level the density of states, per eV and atom and averaged over about 0.1 eV, is highest (1.21) at +1.30 eV. Within 1.5 eV of the Fermi level it is lowest (0.45) at +0.65 eV."]}, "run_times": {"this_property": ["Our DFT code, r²SCAN single point with density of states (8 atoms, 405 k-points, 2,601-point k-mesh for the density of states): 32 s on 16 vCPUs (Intel Xeon)."]}}